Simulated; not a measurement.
{"formula": "Tl2Hg3Se4", "space_group": "C2/c", "property": "relaxed structure and ground state", "method": {"name": "PBE+D3", "program": "dft", "in_general": "The crystal is relaxed with density functional theory in a plane-wave PAW code, using PBE+D3, with spin. That is PBE, a GGA functional, with the D3(BJ) correction for dispersion forces. DFT starts from a learned potential's guess (PET-MAD or PET-OMat) where that lies near the starting structure, and from the starting structure too where the guess goes far. A few collinear magnetic orders are tried wherever a moment survives, and the relaxation keeps the starting symmetry unless such an order lowers it. All this is at 0 K, for perfectly ordered crystals, without zero-point energy, spin–orbit coupling or a Hubbard U.", "caveats": ["Spin–orbit coupling, which is left out, may narrow or close this gap. In our tests on 202 insulators with thallium, pooled over methods from PBE and r²SCAN to hybrids and G₀W₀, it took 0.15 eV off the gap in the median, and up to 1.0."]}, "values": {"volume_Å3_per_atom": 27.76, "density_g_per_cm3": 8.82, "formation_energy_eV_per_atom": -0.251, "band_gap_eV": 0.92, "least_direct_gap_eV": 0.97, "magnetic_order": "none"}, "structure": {"cell": {"a": 12.01, "b": 7.011, "c": 13.276, "beta": 116.65}, "sites": [["Tl", "8f", 0.1652, 0.0849, 0.0471], ["Hg", "4e", 0, 0.1365, 0.25], ["Hg", "8f", 0.059, 0.38, 0.6519], ["Se", "8f", 0.1008, 0.3605, 0.4345], ["Se", "8f", 0.1857, 0.1015, 0.7654]], "relaxed_in": "PBE+D3", "starting_structure": "a measured one from the Crystallography Open Database", "before_relaxation": {"space_group": "C2/c", "cell": {"a": 11.977, "b": 6.926, "c": 13.203, "beta": 116.36}, "sites": [["Tl", "8f", 0.1648, 0.0865, 0.0456], ["Hg", "4e", 0, 0.1338, 0.25], ["Hg", "8f", 0.0625, 0.3835, 0.6529], ["Se", "8f", 0.0972, 0.3621, 0.4309], ["Se", "8f", 0.1828, 0.1018, 0.7631]]}}, "measured": ["Measured at an unlisted temperature: a = 11.977 Å, b = 6.926 Å, c = 13.203 Å and β = 116.36° (Johnsen et al., Chemistry of Materials, 2011; COD 4000818). The relaxed volume is 1.8% larger. In the measured cell, the relaxed fractional coordinates put every atom within 0.05 Å of its measured place."], "notes_on_the_results": {"notes": ["Relaxed Tl₂Hg₃Se₄: space group C2/c, 18 atoms in the primitive cell, 27.76 Å³ per atom, 8.82 g/cm³", "Neighbours: Tl has 4 Se at 3.09 to 3.40 Å, 1 Hg at 3.48 Å and 2 Tl at 3.65 and 3.78 Å [TlSe₄, all to one side, with angles of 66 to 156°; 2 more Se at 3.83 to 3.86 Å]. Hg1 has 4 Se (2 at 2.70 and 2 at 2.72 Å) [HgSe₄ tetrahedron, angles 104 to 116°]. Hg2 has 4 Se (2 at 2.52, 1 at 3.15 and 1 at 3.16 Å, the nearest two 165° apart), 1 Hg at 3.48 Å and 1 Tl at 3.48 Å [HgSe₄, with angles of 79 to 165°]. Se1 has 3 Hg (1 at 2.52, 1 at 2.70 and 1 at 3.15 Å, the nearest two 94° apart) and 2 Tl at 3.13 and 3.40 Å. Se2 has 3 Hg (1 at 2.52, 1 at 2.72 and 1 at 3.16 Å, the nearest two 100° apart) and 2 Tl at 3.09 and 3.20 Å.", "Formation energy: −0.251 eV per atom, from hcp Tl (space group P6_3/mmc), bcc Hg (space group Im-3m; PBE+D3 puts this form 10 meV per atom lower than α-Hg) and trigonal Se (space group P3_121).", "Magnetism: no moments survive from a start with parallel spins.", "Band gap (PBE+D3): 0.92 eV, indirect, from a point near k = (0.84, 0.33, −0.3) to Γ. The least direct gap is 0.97 eV, at Γ. Spin–orbit coupling, which is left out, may narrow or close this gap. In our tests on 202 insulators with thallium, pooled over methods from PBE and r²SCAN to hybrids and G₀W₀, it took 0.15 eV off the gap in the median, and up to 1.0. Here k is in the reciprocal axes of the conventional cell."]}, "run_times": {"this_calculation": ["PBE+D3 single point (18 atoms, 25 k-points, spin-polarised): 26 s on 4 vCPUs (AMD EPYC).", "PBE+D3 single point (18 atoms, 120 k-points): 17 s on 16 vCPUs (AMD EPYC).", "PBE+D3 relaxation, 3 runs (18 atoms): from 14 s (81 k-points, 2 steps) to 17 s (48 k-points, 5 steps) on 16 vCPUs, summing to 47 s.", "PBE+D3 single point with band energies, 2 runs (18 atoms, 50 k-points): 14 s (bands at 79 k-points) and 23 s (bands at 26 k-points) on 16 vCPUs.", "PBE+D3 single point with band energies (18 atoms, 50 k-points, bands at 15 k-points): 25 s on 4 vCPUs (AMD EPYC).", "s-dftd3, D3 dispersion energies at several volumes (18 atoms): 1 s on 4 vCPUs (AMD EPYC).", "Together these used 30 vCPU-minutes."]}}